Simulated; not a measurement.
{"formula": "Y3BiO3", "space_group": "C2/m", "property": "doping limits", "method": {"name": "r²SCAN supercells of the charged native defects, at one k-point, corrected for their size, and set against HSE06's band edges", "program": "VASP 6.6.1, with our DFT code for the band edges and the permittivity, and pydefect 0.10.1 for the correction", "known_error": "Where two crystals' limits differed by 0.75 eV or more, the one with the lower value had reached the higher measured carrier density in 26 of 26 p-type pairs, mostly against three oxides, and 36 of 47 n-type ones, and in wide gaps the limits can be too hopeful by 0.7 eV or more."}, "notes": ["The limits are from vacancies of Y, Bi and O; interstitial Y, Bi and O; the antisites O on Bi, O on Y, Bi on Y, Y on O, Y on Bi and Bi on O. Net charges are in brackets, with any spin. With its electrons paired, each is taken at its usual charges, or, if it has none, at growing charges of both signs, up to one that is too great for it, and beyond 4 only as far as its ions' full charges lead. Unpaired electrons are tried where one of those states has a level for them. A listed state needn't be the defect's stable one anywhere in the gap, and at a high charge may include carriers that the host traps beside it. The supercell has 70 atoms, and its images lie 11.7 Å apart. There, at one mean-value k-point, away from Γ, VASP relaxed 130 defect structures with PBEsol, and then, with r²SCAN, each defect's best at each charge that it held. A relaxation stops, often at its first step in the second functional, once it is predicted to gain under 4 meV more in the first or 8 meV in the second, and that gain is counted. One that runs out of steps may have up to 50 meV left. The size correction (after Kumagai and Oba) uses a static permittivity of 21 to 29 by axis.", "A limit is the Fermi level at which the first of these native defects costs nothing, and says nothing of whether a dopant dissolves or is shallow."], "caution": "The crystal's structure or ground state is in some doubt; see the notes after the results.", "structure": {"cell": {"a": 13.114, "b": 3.897, "c": 11.737, "beta": 118.43}, "sites": [["Y", "4i", 0.1221, 0, 0.4403], ["Y", "4i", 0.1291, 0, 0.9038], ["Y", "4i", 0.3459, 0, 0.795], ["Bi", "4i", 0.3815, 0, 0.3197], ["O", "4i", 0.0623, 0, 0.1911], ["O", "4i", 0.3108, 0, 0.5922], ["O", "4i", 0.3374, 0, 0.9857]], "relaxed_in": "r²SCAN", "starting_structure": "a guess, made by putting other elements into another crystal's structure, and relaxing or resizing it with learned potentials"}, "values": {"host_band_gap_eV": 0.71, "p_type_limit_above_valence_band_eV": -1.34, "n_type_limit_below_conduction_band_eV": 0.22, "growth_for_these_limits": "the best for each doping"}, "ground_state": {"method": "r²SCAN", "program": "our DFT code", "energy_above_hull_meV_per_atom": 36, "magnetic_order": "none"}, "notes_on_the_results": {"notes": ["Aligned by the mean electrostatic potential, HSE06's valence-band top lies 0.10 eV below r²SCAN's, and its conduction-band bottom 0.16 eV above r²SCAN's, whose gap is 0.45 eV with the supercell's settings. These values leave out spin–orbit coupling, which hardly changes the ground state's gap. The chemical potentials are bounded by the crystal's competing phases, calculated in our DFT code with r²SCAN at 0 K, and by O₂ at 1000 K and 1 bar, with free energies from CODATA and the NIST-JANAF tables. Any lower form of its own formula is ignored. These energies put the crystal 36 meV per atom above its competing phases of other formulas, so it is taken as level with them, which narrows the chemical potentials' range or fixes them.", "p-type limit: −1.34 eV, counted from the valence-band top into the gap, and so inside the band. Only with the Fermi level there would the Bi vacancy (+) cost nothing. This is with chemical potentials, counted from the elements at 0 K, of −1.33 eV for Y, −0.93 eV for Bi and −5.57 eV for O, in equilibrium with solid YBi from the Materials Project, solid Y₂O₃ from the Materials Project and solid Y₂BiO₂ from the Materials Project.", "In that growth, with the Fermi level at the valence-band top, the formation energies, in the order in which the donors would pin it, are 1.34 eV for the Bi vacancy (+), 1.38 eV for O on Bi (+), 6.99 eV for interstitial Y (3+), 6.69 eV for Y on O (2+, spin 1/2), 6.80 eV for interstitial Y (2+, spin 1/2), 5.32 eV for interstitial Bi (+), 6.36 eV for interstitial Y (+) and 6.82 eV for Y on O (+). Where a defect costs more at a greater charge, by these energies it never takes that charge with the Fermi level in the gap. Around the Bi vacancy (+), its 8 nearest Y (at first 3.22 to 3.44 Å away) move by under 0.05 Å on average, its 10 nearest O (at first 3.66 to 3.89 Å away) move about 0.05 Å inwards, and its 3 nearest Bi (at first 3.89 Å away) move about 0.1 Å inwards.", "n-type limit: 0.22 eV, counted from the conduction-band bottom into the gap. With the Fermi level there, interstitial O (2−) costs nothing. By HSE06's edges that is too near the edge to tell whether n-type doping is hindered. This is with chemical potentials, counted from the elements at 0 K, of −0.08 eV for Y, −2.18 eV for Bi and −6.40 eV for O, in equilibrium with solid YBi from the Materials Project, solid Y₂O₃ from the Materials Project and solid Y₅Bi₃ from the Materials Project.", "In that growth, with the Fermi level at the conduction-band bottom, the formation energies, in the order in which the acceptors would pin it, are −0.44 eV for interstitial O (2−), −0.48 eV for the Bi vacancy (3−), 0.20 eV for Y on Bi (3−, spin 3/2), 0.35 eV for Y on Bi (4−), 0.30 eV for the Y vacancy (3−), 0.49 eV for Y on Bi (2−, spin 1), 2.74 eV for Bi on Y (6−), 2.54 eV for O on Y (5−), 4.18 eV for Bi on Y (5−, spin 1/2), 3.41 eV for Y on O (4−, spin 3/2), 0.89 eV for Y on Bi (−, spin 1/2), 2.00 eV for Bi on O (2−, spin 1/2), 4.52 eV for Bi on Y (4−), 3.59 eV for Y on O (3−, spin 1), 2.32 eV for Bi on O (−), 4.97 eV for Bi on Y (2−), 4.89 eV for Y on O (−) and 6.10 eV for interstitial Bi (−). Where a defect costs more at a greater charge, by these energies it never takes that charge with the Fermi level in the gap. For a lower form of interstitial Bi (−), interstitial Bi (3−), O on Y (3−) and a lower form of O on Y (5−) there is only a rough estimate from PBEsol, by which each would pin the Fermi level later. Interstitial O (2−) has 4 Y at 2.32 Å and 4 O at 2.59 to 2.62 Å.", "The O vacancy (2+), the O vacancy (+), the Bi vacancy (3+), the Bi vacancy (2+), interstitial Bi (3+), interstitial Bi (2+), O on Y (+), Bi on Y (2+), Bi on Y (+), Y on O (3+), Y on Bi (2+), Y on Bi (+), interstitial Bi (2−) and O on Y (−) are left out, since each doesn't hold that charge here, and takes electrons from the valence band or from distant atoms. The Bi vacancy (−) is left out, since it doesn't hold that charge here, and gives electrons to the conduction band or to distant atoms. Whether a defect holds a charge was tested only in PBEsol or r²SCAN, so a state that is left out might be held with the Fermi level between r²SCAN's band edge and HSE06's. The p-type limit lies beyond r²SCAN's own band edge, so such a state could pin the Fermi level sooner. One of the runs for O on Y (3−) gave no usable energy, so a cheaper form may have been missed. A hole or an electron in a wide orbital that is made of a band's own states is taken to move with that band's edge from r²SCAN to HSE06. The formation energies above include that change, which is 0.20 eV for Bi on Y (4−) and 0.10 eV for Bi on Y (5−, spin 1/2). Far inside a band, a charge state that wasn't calculated can form first. So may one that the defect doesn't hold at the band's edge. Such a limit can therefore be too hopeful, by up to about 1 eV.", "The remaining notes are on the crystal's structure and ground state.", "In r²SCAN, a gap as narrow as this crystal's is often half the real one, or less."]}, "run_times": {"this_property": ["Our DFT code, r²SCAN single point (14 atoms, 36 k-points): 9 s on 4 vCPUs (AMD EPYC).", "Our DFT code, HSE06 single point with band energies, 2 runs (14 atoms, 81 k-points): 3.1 min (bands at 3 k-points) and 4.1 min (bands at 1 k-point) on 16 vCPUs (AMD EPYC).", "Our DFT code, r²SCAN single point with band energies (14 atoms, 100 k-points, bands at 4 k-points): 19 s on 4 vCPUs (AMD EPYC).", "Our DFT code, r²SCAN DFPT Γ-point phonons, permittivity and Born charges with their ground state (14 atoms, 108 k-points, 192-point k-mesh for the density and further k-points of its own for the field's response): 4.4 min on 16 vCPUs (AMD EPYC).", "pydefect, finite-size charge corrections, 159 runs: 2 to 4 s each on 4 vCPUs, summing to 5.9 min.", "Its runs, timed or not, include those on the perfect crystal, and any on an element, but not those behind its hull of competing phases."]}}